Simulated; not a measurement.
{"formula": "YFe4P12", "space_group": "Im-3", "property": "phonon-limited electrical resistivity", "method": {"name": "An attempt at harmonic phonons and their coupling to the electrons by linear response in r²SCAN, without spin–orbit coupling, and then at the Boltzmann equation, whose result our own script scales to the converged plasma energy", "program": "dft"}, "notes": ["The DFT code relaxed the crystal again in r²SCAN, where its volume is the same. Linear response gave its harmonic phonons and their coupling to the electrons, on a mesh that stands for a supercell 13 Å wide. The electrons' smearing of 0.4 eV, with which the phonons were calculated, can hide a weak charge-density wave. For the sums over the Fermi surface, the phonons and their coupling were interpolated onto a much denser mesh.", "The remaining notes are on the crystal's structure and ground state.", "r²SCAN puts the magnetic metals Cr, Fe and Co too low in energy beside many of their compounds, so one that has been made can seem unstable, most of all where that element is among its competing phases."], "caution": "Some of these results are doubtful; see the notes after them.", "values": {"resistivity_300K_microohm_cm": null}, "structure": {"cell": {"a": 7.757}, "sites": [["Y", "2a", 0, 0, 0], ["Fe", "8c", 0.25, 0.25, 0.25], ["P", "24g", 0, 0.1499, 0.3521]], "relaxed_in": "r²SCAN", "starting_structure": "a calculated one from the Materials Cloud three-dimensional crystals database, as copied in the data set Massive Atomic Diversity"}, "ground_state": {"method": "r²SCAN", "program": "dft", "energy_above_hull_meV_per_atom": 31, "magnetic_order": "none"}, "notes_on_the_results": {"notes": ["No value is given. Its Fermi surface has features that are too fine for the mesh. There were 2 runs, in which the phonons' mesh, the k-points and the Fermi surface's mesh stood for supercells of the following widths. At 13, 27 and 81 Å, the Fermi surface wasn't well resolved, and λ was 1.00. At 13, 27 and 107 Å, the same happened. No larger mesh was tried, by our limits on a calculation's memory and time.", "The run's numbers follow all the same. They may be far off.", "By the Boltzmann equation, phonons give a perfect crystal 224 μΩ cm at 300 K.", "Carriers, in r²SCAN: a plasma energy of 1.62 eV, 0.59 states per eV per atom at the Fermi level, and a root mean square speed of 0.15 × 10⁶ m/s. The density of states is averaged over much less than 0.1 eV, and a mean over that range differs from it.", "Scattering: λ = 1.00, and λ_tr = 0.95 with each collision counted by how much it turns the current. Half of λ_tr comes from phonons under 29.5 meV. The lifetime, by Drude's formula, is 8.27 fs.", "In μΩ cm, the resistivity is 1207 λ_tr over the square of the plasma energy in eV, times 0.87 for how fully 300 K excites the phonons, and times 0.60 for the rest: the current favours the states that scatter least, and the bands change within kT of the Fermi level. With only the temperature and the phonons' excitation changed, as in Ziman's formula, it rises by 0.424% per K at 300 K, and falls to 16.1 μΩ cm at 77 K, where that formula errs high. Half of the resistivity at 77 K comes from phonons under 25.0 meV.", "The mean free path, weighted by the current, is 2.63 nm. That is so short that a real crystal's resistivity would begin to saturate, below this value. A square wire 8 nm wide along an edge of the cubic cell would have 265 μΩ cm, if its walls scatter every electron diffusely. Wires in other directions may differ: in our two tests on cubic metals, they gave up to 7% more in NiAl, and about twice as much in ReO₃.", "By Drude's formula, the resistivity is scaled from the plasma energy on the Fermi surface's mesh to the converged one. The mean free path isn't scaled, and its change with the mesh isn't given. With an eighth of the points on the mesh for the Fermi surface, the resistivity comes out within 1%, and the wire's differs by under 1%. The density of states on the mesh for the Fermi surface is 11% above the converged one, so λ is probably about as much too high. The figure that is given for the states at the Fermi level is the converged one, and not the mesh's. These numbers are from the run at 13, 27 and 107 Å.", "The Fermi level lies on a narrow peak, where the density of states is 27% above its mean over about 0.2 eV either way. The smeared phonons don't feel that peak, and scattering would wash it out, so λ may be too high."], "on_the_method": {"known_error": "In our tests it gave 0.35 to 1.6 times the measured resistivities of 37 compounds, and typically 0.85 times. Those runs had passed the checks that this one failed."}}, "run_times": {"this_property": ["r²SCAN single point, 2 runs (17 atoms): 8 s (4×4×4 k-mesh) and 14 s (8×8×8 k-mesh) on 4 vCPUs (AMD EPYC).", "r²SCAN relaxation (17 atoms, 6×6×6 k-mesh, 2 steps): 7 s on 16 vCPUs (AMD EPYC).", "r²SCAN DFPT electron–phonon coupling with its ground state, Boltzmann resistivity and Eliashberg equations, 2 runs (17 atoms, 4×4×4 k-mesh, 2×2×2 q-mesh): 14 min (16×16×16 fine k- and q-mesh) and 15 min (12×12×12 fine k- and q-mesh) on 60 vCPUs (AMD EPYC).", "Together these used 29 vCPU-hours."]}}